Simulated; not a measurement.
{"formula": "Hg3Te2Br2", "space_group": "I2_13", "property": "surface energy and band edges", "of": {"face": "(1 0 0)", "termination": "half a plane of Br, with half a plane of Hg at 0.19 Å, half a plane of Br at 0.38 Å and Hg at 2.02 Å beneath it as cut"}, "method": {"name": "r²SCAN+rVV10 on a slab, with HSE06 for the band edges that are marked so", "program": "dft", "known_error": "In our tests on ten faces, ionisation energies were on average 0.4 eV off in HSE06 and 0.8 in r²SCAN, and up to 1.1 and 1.7 too low (MgO), and seven faces' affinities 0.3 and 0.4 eV off on average, and up to 0.9 and 1.2; the surface energy is untested."}, "notes": ["The band edges are the crystal's own, and leave out the face's states in the gap.", "The cut isn't flat, but goes round some atoms.", "The slab is bare and stoichiometric. A learned potential (PET-OMat) chose its cut and starting positions, from which r²SCAN+rVV10 relaxed it, with its middle held. A reconstruction may have been missed.", "The values leave out spin–orbit coupling.", "The remaining notes are on the crystal's structure and ground state.", "The gap in r²SCAN+rVV10 is typically 20 to 30% too narrow, by our tests."], "caution": "Some of these results are doubtful; see the notes after them.", "structure": {"cell": {"a": 9.574}, "sites": [["Hg", "12b", 0.3084, 0, 0.25], ["Te", "8a", 0.2794, 0.2794, 0.2794], ["Br", "8a", 0.0199, 0.0199, 0.0199]], "relaxed_in": "r²SCAN+rVV10", "starting_structure": "a measured one from the Crystallography Open Database", "slab": {"atoms": 70, "thickness_A": 23.9, "surface_cell": {"a": 9.57, "b": 9.57, "gamma": 90.0}}}, "values": {"surface_energy_J_per_m2": 0.36, "ionisation_energy_eV": 6.68, "electron_affinity_eV": 4.76, "ionisation_energy_hse06_eV": 7.0, "electron_affinity_hse06_eV": 4.44, "gap_at_face_eV": 1.34, "filled_surface_states_above_valence_top_eV": 0.59, "tensile_surface_stress_averaged_over_directions_N_per_m": -0.1, "outer_atoms_move_out_from_slab_middle_A": {"Br": 0.5}}, "ground_state": {"method": "r²SCAN+rVV10", "program": "dft", "energy_above_hull_meV_per_atom": 0, "magnetic_order": "none"}, "notes_on_the_results": {"notes": ["Relaxing moves Hg atoms by up to 1.4 Å, so the values are of a face that has rearranged, and may no longer end as it was cut.", "The cut breaks 4.4 Hg–Br (3.07 Å) and 2.2 Hg–Te (2.70 Å) bonds per nm², besides 8.7 Hg–Br (3.54 Å) contacts, for the two new faces together."]}, "run_times": {"this_property": ["The learned potential PET-OMat, first guess at the structure, which DFT may not use (14 atoms): 8 s on 4 vCPUs (Intel Xeon).", "The learned potential PET-OMat, screening and relaxations of candidate slabs, 4 runs (at most 128 atoms): from 71 s (1 face) to 6.7 min (9 faces) on 16 vCPUs, summing to 12 min.", "r²SCAN+rVV10 relaxation in a fixed cell, 6 runs (cell with vacuum): from 49 s (42 atoms, 4 k-points, 9 steps) to 6.9 min (70 atoms, 6 k-points, 21 steps) on 16 vCPUs, summing to 20 min.", "r²SCAN+rVV10 single point, 20 runs: from 19 s (14 atoms, 42 k-points) to 5.6 min (84 atoms, 6 k-points, cell with vacuum) on 16 vCPUs, summing to 38 min.", "r²SCAN+rVV10 single point (14 atoms, 36 k-points): 35 s on 4 vCPUs (Intel Xeon).", "r²SCAN+rVV10 single point (168 atoms, 12 k-points, cell with vacuum): 13 min on 32 vCPUs (Intel Xeon).", "r²SCAN+rVV10 single point, 4 runs: from 24 s (14 atoms, 48 k-points) to 4.8 min (56 atoms, 6 k-points, cell with vacuum) on 4 vCPUs, summing to 6.5 min.", "r²SCAN+rVV10 single point with band energies, 3 runs (cell with vacuum): from 2.9 min (70 atoms, 9 k-points, bands at 12 k-points) to 4.0 min (84 atoms, 6 k-points, bands at 14 k-points) on 16 vCPUs (AMD EPYC), summing to 10 min.", "r²SCAN+rVV10 single point with band energies (14 atoms, 3×3×3 k-mesh, bands at 1 k-point): 21 s on 4 vCPUs (Intel Xeon).", "HSE06 single point with band energies (14 atoms, 3×3×3 k-mesh, bands at 2 k-points): 77 s on 16 vCPUs (Intel Xeon).", "HSE06 single point (42 atoms, 4 k-points, cell with vacuum): 1.9 min on 16 vCPUs (AMD EPYC).", "r²SCAN+rVV10 relaxation in a fixed cell (56 atoms, 4 k-points, cell with vacuum, 11 steps): 3.6 min on 16 vCPUs (Intel Xeon).", "Together these used 30 vCPU-hours.", "These runs were for 6 cuts of its faces together."]}}